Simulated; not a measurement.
{"formula": "Ca5Sn3", "space_group": "I4/mcm", "property": "magnetic ground state among collinear orders", "method": {"name": "r²SCAN", "program": "dft", "known_error": "On metals with no moment on V to Ni or in an f shell in our tests, it told rightly whether a magnet has a net moment or is an antiferromagnet in 4 of 7, gave moments to 7 of 18 that have no magnetic order, and made weak magnets' moments several times too large. Its competing phases and elements may have used any of our builds. Put on one zero, their energies agreed within 0.13 meV per atom in nine of ten, but about one magnetic run in fifty ended in another state."}, "notes": ["The moments are spins alone, and a site's is that within a sphere whose radius is about 0.4 of its atom's shortest bond.", "A label such as Ca1 counts that element's sites, in the structure's order.", "The values with spin–orbit coupling rest on a further run, with no atom moved and the spins started along c. All the others leave it out."], "caution": "Some of these results are doubtful; see the notes after them.", "structure": {"cell": {"a": 12.541, "c": 6.249}, "sites": [["Ca", "4b", 0, 0.5, 0.25], ["Ca", "16k", 0.0838, 0.2125, 0], ["Sn", "4a", 0, 0, 0.25], ["Sn", "8h", 0.1564, 0.6564, 0]], "relaxed_in": "r²SCAN", "starting_structure": "a calculated one from the Alexandria database"}, "values": {"magnetic_order": "ferromagnetic", "kind_of_order_is_decided_in_this_method": false, "net_moment_μB_per_formula_unit": 0.6, "magnetisation_T": 0.028, "site_moments_μB": {"Ca1": 0.05, "Sn2": 0.11}, "spin_polarisation_at_fermi_level_percent": -34, "with_spin_orbit": {"net_spin_moment_μB_per_formula_unit": 0.41}, "without_it_on_the_same_k_points": {"net_spin_moment_μB_per_formula_unit": 0.75}, "list_of_orders": [{"order": "parallel spins", "energy_meV_per_magnetic_atom": 0}, {"order": "no moments", "energy_meV_per_magnetic_atom": 4.3}]}, "ground_state": {"method": "r²SCAN", "program": "dft", "energy_above_hull_meV_per_atom": 40}, "notes_on_the_results": {"notes": ["By their coarse meshes of k-points, the list's energies can be several meV off.", "The polarisation is averaged over about 0.1 eV, and is negative since it favours the minority spin.", "Another structure of this formula, one from the Materials Project in space group I4/mcm too but with its atoms arranged differently, lies 34 meV per atom below the crystal.", "The magnetic order is undecided, since the lowest states are too close to rank with confidence. One of them has no moments, and the values are for another. DFT often gives a metal weak moments that the real one lacks, so this one's may not be real.", "This is the lowest state found from seven collinear starts. The list's distances and energies, per magnetic atom, are from rougher runs with fewer k-points, on the structure relaxed from parallel spins. With the full k-points, and relaxed only where that promised a gain, the best other state lies 3.2 meV per magnetic atom higher. The atoms that count as magnetic here are 2/3 of the Sn."]}}